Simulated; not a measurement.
{"formula": "Zr2As2TeSe", "space_group": "Imm2", "property": "surface energy and work function", "of": {"face": "(0 0 1)", "terminations": ["Te, with Zr at 2.24 Å beneath it as cut", "Se, with Zr at 2.13 Å beneath it as cut"]}, "method": {"name": "r²SCAN on a slab", "program": "dft", "known_error": "In our r²SCAN tests, work functions were 0.2 eV too low on average and up to 0.7 (37 faces of 16 crystals), and five elements' mean surface energies within 21% of measurement; compounds' are untested."}, "notes": ["The surface stress is rough: in our test on one face of a metal, it went from 0.8 to 1.9 N/m with the mesh and the thickness.", "The cut isn't flat, but goes round some atoms.", "The cut breaks 10.1 Zr–Se (2.93 Å) and 10.1 Zr–Te (2.88 Å) bonds per nm², for the two new faces together.", "The slab's two sides differ, so its energy and stress are their means, and any pair of numbers is in the order of the terminations.", "The slab is bare and stoichiometric. A learned potential (PET-OMat) chose its cut and starting positions, from which r²SCAN relaxed it, with its middle held. A reconstruction may have been missed, and no other thickness was tried.", "The values leave out spin–orbit coupling."], "caution": "The crystal's structure or ground state is in some doubt; see the notes after the results.", "structure": {"cell": {"a": 3.702, "b": 5.348, "c": 13.264}, "sites": [["Zr", "2a", 0, 0, 0], ["Zr", "2a", 0, 0, 0.2498], ["As", "4d", 0, 0.2394, 0.6234], ["Te", "2b", 0, 0.5, 0.3314], ["Se", "2b", 0, 0.5, 0.9101]], "relaxed_in": "r²SCAN", "starting_structure": "a calculated one from the Open Quantum Materials Database", "slab": {"atoms": 12, "thickness_A": 13.3, "surface_cell": {"a": 3.7, "b": 5.35, "gamma": 90.0}}}, "values": {"mean_surface_energy_J_per_m2": 1.1, "work_function_eV": [5.77, 6.08], "mean_tensile_surface_stress_averaged_over_directions_N_per_m": 1.4, "outer_atoms_move_out_from_slab_middle_A": [{"Te": -0.07}, {"Se": -0.33}]}, "ground_state": {"method": "r²SCAN", "program": "dft", "energy_above_hull_meV_per_atom": 38, "magnetic_order": "none"}, "notes_on_the_results": {"notes": ["The remaining notes are on the crystal's structure and ground state.", "The ground state's bands, in r²SCAN, touch or overlap only slightly, and that functional can close a real gap."]}, "run_times": {"this_property": ["The learned potential PET-OMat, first guess at the structure, which DFT may not use (6 atoms): 8 s on 4 vCPUs (Intel Xeon).", "The learned potential PET-OMat, screening and relaxations of candidate slabs, 3 runs (at most 112 atoms): from 32 s (1 face) to 96 s (13 faces) on 16 vCPUs, summing to 2.7 min.", "r²SCAN relaxation in a fixed cell, 3 runs (cell with vacuum): from 37 s (12 atoms, 70 k-points, 6 steps) to 64 s (30 atoms, 30 k-points, 7 steps) on 16 vCPUs (Intel Xeon), summing to 2.6 min.", "r²SCAN single point, 6 runs: from 13 s (12 atoms, 165 k-points, cell with vacuum) to 94 s (18 atoms, 120 k-points, cell with vacuum) on 16 vCPUs, summing to 5.0 min.", "Together these used 2.8 vCPU-hours.", "These runs were for 3 cuts of its faces together."]}}